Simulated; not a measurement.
{"formula": "Ca2MgIn2", "space_group": "P4/mbm", "property": "optical response and colour of a metal", "method": {"name": "r²SCAN", "program": "dft", "known_error": "In our tests on 21 metals, its reflectance near 633 nm missed the measured one by 4 percentage points in the median, but by 19 to 28 in copper, TiN and AuAl₂, and in an earlier test by 38 in VN."}, "notes": ["The spectrum is that of independent particles, without local fields or spin–orbit coupling. The free electrons' damping isn't calculated, but taken as 0.1 eV. The transitions between bands are smeared by 0.1 eV, and their lifetimes, which would smooth peaks and dips, are left out.", "A reflectance is a flat surface's at normal incidence, and the colour is that of its mirror reflection in daylight. They and ε are means over polarisations. The film is free-standing and has that mean ε, and the sunlight is AM1.5G. The sphere is far smaller than the wavelength, and a value for a range is a mean over photon energy. The dip is the lowest clear local minimum from 390 to 750 nm, and its place is only rough.", "The lowest plasmon is taken as the first energy at which ε₁ rises through zero with an ε₂ under 2, or under 5 if that zero is sharp. The strongest peak of energy loss can lie far higher. Over 8 eV ε₁ often grazes zero, so the plasmon can be many eV wide, and another zero could have counted. Its energy hasn't been tested against measurement."], "values": {"unscreened_plasma_energy_of_free_electrons_eV": 4.64, "least_unscreened_plasma_energy_over_polarisations_eV": 4.0, "polarisation_of_plasmon_and_onset": "across c", "lowest_plasmon_eV": 10.78, "interband_onset_eV": null, "reflectance_percent": {"450 nm": 44, "550 nm": 56, "633 nm": 67, "650 nm": 69}, "permittivity_at_633_nm": {"ε1": -8.7, "ε2": 6.8}, "dip_in_reflectance": {"wavelength_nm": 440, "reflectance_percent": 44}, "interband_ε2": {"0.5 eV": 64, "0.75 eV": 42, "1 eV": 32, "1.25 eV": 20, "1.5 eV": 15, "2 eV": 6.4, "3 eV": 7.2, "5 eV": 4.9}, "plasmonic_quality_−ε1/ε2_at_633_nm": 1.3, "colour_CIELAB": {"L*": 81, "a*": 0, "b*": 11, "C*": 11}, "sunlight_absorbed_by_an_opaque_piece_percent": 34, "daylight_through_a_10_nm_film_percent": 49, "width_of_hyperbolic_range_eV": 0.0, "absorption_of_a_small_sphere_in_water_um2_per_um3": {"400 to 700 nm": 30, "700 to 1350 nm": 5.6}, "mean_interband_ε2_from_800_to_2500_nm": 33}, "structure": {"cell": {"a": 7.749, "c": 4.878}, "sites": [["Ca", "4g", 0.1678, 0.6678, 0], ["Mg", "2b", 0, 0, 0.5], ["In", "4h", 0.3659, 0.8659, 0.5]], "relaxed_in": "r²SCAN", "starting_structure": "a calculated one from the Alexandria database"}, "ground_state": {"method": "r²SCAN", "program": "dft", "energy_above_hull_meV_per_atom": 66, "magnetic_order": "none"}, "notes_on_the_results": {"notes": ["The free electrons' plasma energy is 4.64 eV (4.9 across c and 4.0 along c). The plasmon is given for light polarised across c, where the crystal conducts best. With the transitions between bands, the lowest plasmon lies at 10.78 eV, where that polarisation's ε₁ rises through zero and ε₂, with the free electrons' part, is 0.26.", "Up to 8 eV, the mean ε₂ of the transitions between bands has a local peak of 7.7 at 3.2 eV. For light polarised across c, the ε₂ of the transitions between bands is already over 1 at 0.3 eV, the lowest energy that is looked at, so no onset is given. A clear window, in which it stays under 1 just above the plasmon, is looked for only where the plasmon lies under 5 eV.", "At 633 nm, by axis, ε is −12 + 6.5i across c and −1.8 + 7.4i along c. Depending on the polarisation, it reflects 78% across c and 43% along c, a contrast of 35 points.", "Between 0.5 and 5 eV, a small sphere of it in water absorbs with its most prominent peak at 2.60 eV, where its cross-section for each volume is 44 μm² per μm³ and ε is −4.4 + 5.1i for the polarisation that absorbs most. By 5 eV that cross-section has risen further, to 101. The sphere's plasmon needs ε₁ near −3.5 and a small ε₂.", "From 2.10 eV to 3.32 eV, ε₁ is negative for one polarisation and positive for another. But to count as hyperbolic it has to be larger in size than ε₂ in both, and no such range is 0.05 eV wide. Within that stretch it comes nearest at 2.96 eV, where ε is −4.3 + 6.6i across c and 4.9 + 8.1i along c."]}, "run_times": {"this_property": ["r²SCAN single point with independent-particle optics (10 atoms, 192 k-points, 96-point k-mesh for the optics, 158 bands, k·p interpolation between the k-points): 2.0 min on 4 vCPUs (Intel Xeon)."]}}